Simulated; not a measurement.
{"series": "Ni in the voids of amorphous equal alloys of Zr", "what_changes": "the other metal", "about": "These values are gathered from the members' own records, and the series may have further members that aren't given here. A pair of members is compared in the methods that have both. The methods disagree on it if two put it in opposite orders, each by more than any stated margin, and it's otherwise too close to tell if one is within that margin. Signs are counted likewise. A percentage is null where the mean size is within the margin. Agreement between methods doesn't show that they're right.", "quantities": [{"quantity": "the mean solution energy of an extra atom that was put into a void, against its element, in eV", "methods_and_checks": ["Plane-wave PAW DFT, on paths that a learned potential proposed, in cells of 100 to 120 atoms that learned potentials quenched. The other methods are single points on them, and PBEsol's and RPBE's are scaled to their own volumes. This missed its check. In 16 scored cases in glasses of metals alone, the main method's mean barrier was on average 48% from the measured activation energy of diffusion (Hahn et al., 1987; Dörner and Mehrer, 1991; Sharma et al., 1994; Faupel et al., 2003; Rigoni et al., 2024), and too low in all, where our mark was 20%. So these single hops' barriers and rates shouldn't be taken for those of long-range diffusion. Changes between guests in one glass were off by a mean of 0.18 eV, or 65% of their measured size, and 8 of the 8 over 0.3 eV had the right sign. Ag's mean barrier in CuZr was 32% over a doubtful measurement that we had set aside beforehand. No solution energy was checked. Sites differ, so in nitrides and carbides a case's mean solution energy has a standard error of about 0.24 eV (34% of its typical size), and its mean barrier one of 0.23 eV (18%). In other hosts those are 0.16 eV (26%) and 0.18 eV (16%)."]}, {"quantity": "the mean barrier of the lowest single hop that was found from where it came to rest, in eV", "methods_and_checks": ["Plane-wave PAW DFT, on paths that a learned potential proposed, in cells of 100 to 120 atoms that learned potentials quenched. The other methods are single points on them, and PBEsol's and RPBE's are scaled to their own volumes. This missed its check. In 16 scored cases in glasses of metals alone, the main method's mean barrier was on average 48% from the measured activation energy of diffusion (Hahn et al., 1987; Dörner and Mehrer, 1991; Sharma et al., 1994; Faupel et al., 2003; Rigoni et al., 2024), and too low in all, where our mark was 20%. So these single hops' barriers and rates shouldn't be taken for those of long-range diffusion. Changes between guests in one glass were off by a mean of 0.18 eV, or 65% of their measured size, and 8 of the 8 over 0.3 eV had the right sign. Ag's mean barrier in CuZr was 32% over a doubtful measurement that we had set aside beforehand. No solution energy was checked. Sites differ, so in nitrides and carbides a case's mean solution energy has a standard error of about 0.24 eV (34% of its typical size), and its mean barrier one of 0.23 eV (18%). In other hosts those are 0.16 eV (26%) and 0.18 eV (16%)."], "members": [{"member": "amorphous Co₅₀Zr₅₀"}, {"member": "amorphous Ni₅₀Zr₅₀", "note": "Its record has doubts on 1 of 6 places.", "r²SCAN": 0.73, "PBEsol": 0.72, "RPBE": 0.67}, {"member": "amorphous Cu₅₀Zr₅₀"}, {"member": "amorphous Ru₅₀Zr₅₀"}]}, {"quantity": "the mean energy at that hop's top, against the guest's element, in eV", "methods_and_checks": ["Plane-wave PAW DFT, on paths that a learned potential proposed, in cells of 100 to 120 atoms that learned potentials quenched. The other methods are single points on them, and PBEsol's and RPBE's are scaled to their own volumes. This missed its check. In 16 scored cases in glasses of metals alone, the main method's mean barrier was on average 48% from the measured activation energy of diffusion (Hahn et al., 1987; Dörner and Mehrer, 1991; Sharma et al., 1994; Faupel et al., 2003; Rigoni et al., 2024), and too low in all, where our mark was 20%. So these single hops' barriers and rates shouldn't be taken for those of long-range diffusion. Changes between guests in one glass were off by a mean of 0.18 eV, or 65% of their measured size, and 8 of the 8 over 0.3 eV had the right sign. Ag's mean barrier in CuZr was 32% over a doubtful measurement that we had set aside beforehand. No solution energy was checked. Sites differ, so in nitrides and carbides a case's mean solution energy has a standard error of about 0.24 eV (34% of its typical size), and its mean barrier one of 0.23 eV (18%). In other hosts those are 0.16 eV (26%) and 0.18 eV (16%)."], "members": [{"member": "amorphous Co₅₀Zr₅₀"}, {"member": "amorphous Ni₅₀Zr₅₀", "note": "Its record has doubts on 1 of 6 places.", "r²SCAN": 0.33, "PBEsol": 0.28, "RPBE": 0.24}, {"member": "amorphous Cu₅₀Zr₅₀"}, {"member": "amorphous Ru₅₀Zr₅₀"}]}]}